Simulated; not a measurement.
{"material": "amorphous SiO₂/largely crystalline HfO₂ with an oxide layer of 75% Sr and 25% Nd", "family": "dipole layers between amorphous silica and largely crystalline hafnia", "design": {"dopant": "Nd", "codopant": "Sr", "share": 75}, "added_cations_1e14_per_cm2": {"Nd": 1.81, "Sr": 5.44}, "method": "Learned potentials made this structure. NEP89 quenched the two films, and PET-MAD relaxed them, and then, with every mass set to 25 u, melted the middle of the stack at 5000 K, held it at 3200 K for 4.5 ps, cooled it to 1400 K in 9 ps and then to 100 K, and relaxed it. r²SCAN in our DFT code at 500 eV (PAW, Γ point, dipole correction) then relaxed it for up to 12 steps, towards 0.12 eV/Å. Atoms tagged 0 stayed where the potentials put them, and those tagged 2 moved as one body. The undoped stacks' and crystalline oxides' values were calculated beforehand in our DFT code, with the same PAW files. A threshold shift is the vacuum step of a blank, which is the same stack with a layer of HfO₂, less this stack's. The learned potential is poor for open 4f shells, so it melted La in place of Nd, and only the DFT relaxation tells the two apart. There Nd is trivalent, with its 4f electrons held in the core, so their levels are left out of the gap.", "check_against_measurements": "This method missed its check: for six elements, differences between mean shifts were 0.32 V off, where 0.25 was allowed and predicting no change gives 0.44. That supports a large change's direction, and not its size. The other quantities are unchecked. No measured shift was compared for Nd. Measured with Sr alone, in other stacks: the most negative of five caps of unknown dose (Kirsch et al., Applied Physics Letters, 2008), whose shifts were 0.25 to 0.6 V in size (Sivasubramani et al., VLSI Symposium 2007).", "limits": "There is no silicon channel, gate metal or fixed charge, and the layer was put at the interface by hand. The potentials have no explicit long-range electrostatics. PET-MAD's energies favour large dipoles more than r²SCAN's do, so it probably exaggerates differences between layers. The slab's free faces can set its gap. The melt's height is fixed by an assumed volume for each oxide, which the added thickness mostly repeats.", "note": "This is one small glass. Its step scatters from glass to glass by 0.6 to 1.2 V, depending on the layer, so only the mean of many is a prediction. A state's shares are as our DFT code divides it among the atoms, and another division would give other shares.", "caution": "Some of these results are doubtful; see the notes after them.", "zero_of_the_shifts": "The blank only adds HfO₂ to HfO₂, which should shift nothing, yet its vacuum step lies 0.26 ± 0.05 V from that of the stack with no layer, for an unknown cause. So the zero of these shifts is unsure by about that much, and those from the blank were mostly more negative than the measured ones.", "threshold_shift_of_all_cells_V": {"mean": -0.955, "standard_error": 0.083, "cells": 128, "mean_from_the_stack_with_no_layer": -0.69}, "r2SCAN": {"vacuum_step_hafnia_less_silica_eV": 0.038, "slab_gap_eV": 3.803, "highest_filled_state_shares": {"Si": 0.0, "O": 0.94, "Hf": 0.04, "Sr": 0.01, "Nd": 0.0}, "lowest_empty_state_shares": {"Si": 0.2, "O": 0.71, "Hf": 0.0, "Sr": 0.08, "Nd": 0.0}, "threshold_shift_V": -2.44, "largest_force_left_eV_per_angstrom": 0.071, "dopants": {"Nd": {"effective_coordination_number": 6.15, "oxygen_bond_angstrom": 2.428, "share_of_its_oxygens_on_Si": 0.21, "share_of_its_oxygens_on_Hf": 0.79}, "Sr": {"effective_coordination_number": 4.6, "oxygen_bond_angstrom": 2.483, "share_of_its_oxygens_on_Si": 0.5, "share_of_its_oxygens_on_Hf": 0.54}}, "Si_O_Si_bridges": 44, "oxygens_on_one_Si": 8, "O_O_bonds": 0}, "structure_from_the_learned_potentials": {"cell_angstrom": [10.5, 10.5, 29.0], "elements": "Si O O O O O Si Si Si O O Si O O O O Si O Si O O Si Si O O O Si O O Si O O Si Si O Si O Si O O Si Si Si O O O O O Si O O O O O O O O O Si O O O Si O Si O Si O O O Si O Hf Hf Hf O O O O O O O O O O O O Hf Hf Hf O O Hf Hf Hf O Hf Hf O Hf Hf O O O O O Hf O O O Hf Hf O Hf O O O Hf O Hf O O O O O O O O Hf O O O O O O Hf Hf Hf O Hf O O O O O O Sr O Nd O Sr O Nd Sr Sr O O Sr Sr O O", "tags": "11100010111010010101100000010100011110001100100101010010101101101001010122221122211221111112112221212121112211112111221221111222221221212221112211111111111111111", "positions_angstrom": [[9.736, 6.602, 10.796], [9.059, 5.471, 9.811], [4.555, 0.533, 9.797], [1.648, 9.165, 5.541], [3.771, 7.743, 5.163], [7.476, 1.032, 5.804], [0.967, 10.052, 13.662], [8.667, 5.42, 8.217], [7.894, 7.004, 13.21], [6.97, 9.649, 15.794], [2.754, 4.736, 11.958], [5.131, 8.196, 5.95], [9.49, 8.184, 10.395], [7.151, 5.95, 8.097], [3.136, 3.356, 7.106], [6.826, 5.918, 13.64], [9.757, 3.975, 6.195], [9.145, 6.331, 12.284], [4.71, 3.02, 7.078], [2.58, 10.022, 13.204], [1.803, 4.196, 9.385], [0.182, 9.459, 6.157], [2.316, 7.725, 5.859], [6.136, 0.165, 7.826], [9.752, 8.157, 5.82], [8.655, 4.036, 7.383], [6.038, 0.501, 6.266], [1.506, 8.943, 10.431], [9.465, 2.635, 5.389], [0.164, 2.576, 13.03], [4.958, 1.707, 6.14], [1.26, 6.576, 5.44], [10.224, 6.617, 6.005], [3.646, 8.778, 13.098], [0.821, 1.193, 13.843], [4.723, 2.158, 10.115], [7.635, 5.303, 18.218], [5.891, 5.716, 7.108], [1.317, 1.88, 8.408], [0.708, 3.971, 6.912], [5.805, 10.158, 9.319], [2.178, 3.676, 10.946], [0.189, 0.71, 8.567], [9.818, 6.382, 7.576], [6.946, 10.388, 10.606], [0.458, 9.828, 7.733], [9.933, 0.17, 5.441], [5.868, 2.554, 11.119], [9.016, 1.282, 6.157], [10.465, 9.652, 12.418], [6.062, 6.858, 5.934], [10.211, 0.317, 10.066], [9.345, 1.273, 7.778], [4.539, 5.926, 8.0], [3.354, 7.245, 9.813], [2.402, 7.455, 7.469], [0.862, 6.472, 10.875], [9.585, 5.311, 5.266], [0.007, 9.393, 10.831], [0.593, 3.712, 14.083], [4.741, 8.423, 7.521], [4.951, 9.356, 12.301], [2.139, 7.49, 10.815], [5.104, 2.772, 8.623], [6.25, 9.046, 11.374], [5.697, 9.625, 5.444], [1.774, 3.389, 7.977], [0.855, 2.858, 11.56], [5.662, 4.224, 6.508], [0.712, 7.285, 17.891], [3.788, 7.325, 8.276], [5.691, 8.593, 9.868], [4.385, 4.584, 23.397], [7.886, 9.836, 23.415], [6.135, 1.92, 22.3], [7.885, 0.804, 22.023], [2.652, 7.521, 20.249], [0.762, 9.038, 14.877], [6.137, 8.542, 23.785], [4.386, 3.331, 21.812], [7.889, 8.586, 21.83], [0.831, 4.368, 18.061], [2.583, 5.753, 15.659], [6.133, 5.731, 23.83], [6.132, 0.485, 23.836], [4.013, 8.078, 14.459], [7.519, 10.24, 18.882], [9.731, 5.839, 18.103], [5.643, 6.096, 18.496], [3.612, 4.312, 16.611], [4.512, 7.828, 18.036], [4.385, 0.804, 22.015], [7.774, 3.647, 19.639], [0.695, 3.219, 19.671], [4.385, 9.838, 23.412], [0.885, 0.805, 22.016], [0.885, 4.585, 23.403], [9.245, 0.792, 18.568], [4.388, 8.583, 21.829], [4.152, 8.843, 19.677], [7.884, 4.584, 23.401], [5.343, 5.573, 16.627], [2.635, 0.488, 23.833], [8.139, 2.489, 17.95], [2.328, 2.622, 16.393], [3.437, 0.095, 16.368], [2.637, 7.174, 22.31], [9.632, 3.292, 23.776], [9.524, 2.091, 20.208], [0.741, 1.622, 18.331], [4.536, 3.306, 19.721], [0.882, 8.331, 19.592], [9.638, 8.544, 23.786], [8.066, 8.512, 19.626], [9.587, 4.583, 19.786], [4.39, 0.188, 19.109], [7.886, 6.059, 22.017], [9.634, 1.922, 22.304], [6.026, 4.721, 19.992], [9.637, 7.175, 22.311], [2.637, 5.732, 23.83], [6.155, 7.668, 20.022], [9.884, 9.707, 19.659], [9.63, 7.21, 20.131], [2.214, 9.559, 18.661], [2.636, 3.292, 23.768], [0.881, 3.332, 21.819], [9.636, 0.487, 23.837], [2.635, 1.921, 22.299], [7.885, 3.332, 21.815], [3.901, 4.97, 18.663], [9.635, 5.732, 23.831], [0.887, 6.057, 22.016], [9.506, 0.21, 16.674], [0.886, 8.582, 21.829], [8.653, 8.969, 16.046], [0.885, 9.839, 23.411], [6.136, 7.174, 22.309], [6.134, 3.29, 23.77], [2.828, 1.052, 17.968], [2.631, 2.42, 20.068], [9.583, 5.126, 16.218], [4.387, 6.057, 22.012], [2.635, 8.544, 23.783], [6.215, 2.214, 20.16], [3.24, 2.481, 10.646], [3.406, 1.673, 14.424], [4.658, 3.593, 15.054], [2.763, 8.177, 16.46], [2.83, 7.593, 12.28], [4.317, 5.589, 13.596], [8.726, 7.641, 14.445], [0.099, 2.906, 16.247], [0.451, 6.113, 14.357], [6.022, 0.708, 17.331], [4.39, 2.516, 17.864], [7.264, 8.134, 12.18], [7.188, 4.569, 15.678], [8.109, 2.166, 10.85], [9.102, 2.358, 12.902], [8.468, 7.806, 17.72]]}, "structure_after_r2SCAN": {"cell_angstrom": [10.5, 10.5, 29.0], "elements": "Si O O O O O Si Si Si O O Si O O O O Si O Si O O Si Si O O O Si O O Si O O Si Si O Si O Si O O Si Si Si O O O O O Si O O O O O O O O O Si O O O Si O Si O Si O O O Si O Hf Hf Hf O O O O O O O O O O O O Hf Hf Hf O O Hf Hf Hf O Hf Hf O Hf Hf O O O O O Hf O O O Hf Hf O Hf O O O Hf O Hf O O O O O O O O Hf O O O O O O Hf Hf Hf O Hf O O O O O O Sr O Nd O Sr O Nd Sr Sr O O Sr Sr O O", "tags": "11100010111010010101100000010100011110001100100101010010101101101001010122221122211221111112112221212121112211112111221221111222221221212221112211111111111111111", "positions_angstrom": [[9.774, 6.636, 10.754], [9.08, 5.488, 9.798], [4.507, 0.538, 9.756], [1.648, 9.165, 5.541], [3.771, 7.743, 5.163], [7.476, 1.032, 5.804], [0.999, 10.231, 13.562], [8.667, 5.42, 8.217], [8.007, 7.143, 13.184], [7.312, 10.055, 15.412], [2.856, 4.825, 11.859], [5.131, 8.196, 5.95], [9.523, 8.208, 10.323], [7.151, 5.95, 8.097], [3.136, 3.356, 7.106], [6.935, 6.064, 13.6], [9.757, 3.975, 6.195], [9.204, 6.403, 12.24], [4.71, 3.02, 7.078], [2.596, 10.164, 13.092], [1.83, 4.269, 9.326], [0.182, 9.459, 6.157], [2.316, 7.725, 5.859], [6.136, 0.165, 7.826], [9.752, 8.157, 5.82], [8.655, 4.036, 7.383], [6.038, 0.501, 6.266], [1.528, 8.98, 10.365], [9.465, 2.635, 5.389], [0.159, 2.762, 12.946], [4.958, 1.707, 6.14], [1.26, 6.576, 5.44], [10.224, 6.617, 6.005], [3.662, 8.924, 13.04], [0.838, 1.357, 13.638], [4.666, 2.157, 10.104], [7.76, 5.688, 18.012], [5.891, 5.716, 7.108], [1.317, 1.88, 8.408], [0.708, 3.971, 6.912], [5.794, 10.194, 9.318], [2.195, 3.777, 10.89], [0.189, 0.71, 8.567], [9.818, 6.382, 7.576], [6.936, 10.476, 10.572], [0.458, 9.828, 7.733], [9.933, 0.17, 5.441], [5.777, 2.538, 11.148], [9.016, 1.282, 6.157], [10.501, 9.677, 12.373], [6.062, 6.858, 5.934], [10.203, 0.339, 10.058], [9.345, 1.273, 7.778], [4.539, 5.926, 8.0], [3.396, 7.286, 9.819], [2.402, 7.455, 7.469], [0.9, 6.507, 10.83], [9.585, 5.311, 5.266], [0.029, 9.41, 10.792], [0.672, 3.877, 13.974], [4.741, 8.423, 7.521], [4.969, 9.416, 12.206], [2.164, 7.54, 10.8], [5.104, 2.772, 8.623], [6.304, 9.111, 11.347], [5.697, 9.625, 5.444], [1.774, 3.389, 7.977], [0.81, 3.056, 11.46], [5.662, 4.224, 6.508], [0.845, 7.627, 17.654], [3.788, 7.325, 8.276], [5.761, 8.624, 9.842], [4.511, 4.965, 23.148], [8.011, 10.218, 23.166], [6.261, 2.301, 22.051], [8.011, 1.186, 21.774], [2.768, 7.878, 19.999], [0.75, 9.317, 14.85], [6.263, 8.923, 23.535], [4.512, 3.712, 21.563], [8.015, 8.967, 21.581], [0.998, 4.699, 17.832], [2.688, 6.032, 15.499], [6.259, 6.113, 23.58], [6.258, 0.867, 23.587], [4.063, 8.284, 14.407], [7.622, 10.58, 18.578], [9.853, 6.177, 17.879], [5.741, 6.408, 18.254], [3.684, 4.57, 16.448], [4.603, 8.131, 17.778], [4.511, 1.185, 21.766], [7.907, 4.016, 19.407], [0.843, 3.562, 19.442], [4.511, 10.22, 23.163], [1.011, 1.186, 21.767], [1.011, 4.967, 23.153], [9.334, 1.152, 18.356], [4.514, 8.965, 21.579], [4.297, 9.157, 19.436], [8.01, 4.965, 23.151], [5.453, 5.795, 16.42], [2.761, 0.869, 23.584], [8.319, 2.895, 17.659], [2.41, 2.88, 16.194], [3.522, 0.361, 16.115], [2.763, 7.555, 22.06], [9.758, 3.673, 23.526], [9.626, 2.466, 19.96], [0.858, 1.952, 18.149], [4.673, 3.608, 19.479], [0.992, 8.693, 19.369], [9.764, 8.926, 23.536], [8.188, 8.872, 19.364], [9.729, 4.939, 19.541], [4.517, 0.484, 18.836], [8.012, 6.441, 21.768], [9.76, 2.304, 22.055], [6.14, 5.055, 19.75], [9.763, 7.556, 22.061], [2.763, 6.114, 23.581], [6.264, 8.031, 19.755], [9.983, 10.065, 19.427], [9.752, 7.566, 19.877], [2.309, 9.894, 18.402], [2.762, 3.674, 23.519], [1.007, 3.713, 21.569], [9.762, 0.869, 23.588], [2.761, 2.302, 22.049], [8.011, 3.714, 21.566], [3.996, 5.27, 18.452], [9.761, 6.114, 23.581], [1.013, 6.438, 21.767], [9.72, 0.632, 16.467], [1.012, 8.964, 21.579], [8.95, 9.323, 15.81], [1.011, 10.22, 23.162], [6.262, 7.556, 22.059], [6.26, 3.671, 23.52], [2.927, 1.349, 17.712], [2.765, 2.746, 19.835], [9.687, 5.367, 16.037], [4.513, 6.438, 21.762], [2.761, 8.926, 23.533], [6.373, 2.56, 19.902], [3.173, 2.5, 10.592], [3.411, 1.98, 14.184], [4.708, 3.822, 14.873], [2.794, 8.456, 16.352], [2.819, 7.705, 12.274], [4.451, 5.814, 13.523], [8.894, 7.823, 14.336], [0.165, 3.189, 16.15], [0.581, 6.282, 14.234], [6.09, 0.922, 16.968], [4.515, 2.805, 17.625], [7.357, 8.255, 12.142], [7.306, 4.68, 15.599], [8.037, 2.243, 10.893], [9.092, 2.571, 12.875], [8.638, 8.17, 17.471]]}, "notes_on_the_results": {"known_limit": "Where our DFT code holds a lanthanide's 4f shell in the core, it uses pslibrary's PAW files with an added f projector. That projector was set by agreement with VASP, so a repeat in VASP isn't wholly independent. "}, "run_times": ["melt and quench of 2 cells with the learned potential PET-MAD, 64 runs (161 atoms): 1,930 to 5,712 s each on 4 vCPUs (AMD EPYC, Intel Xeon).", "r²SCAN relaxation in our DFT code, 128 runs (161 atoms): 146 to 1,354 s each on 16 vCPUs (AMD EPYC, Intel Xeon).", "HSE06 single point in our DFT code, 4 runs (161 atoms): 535 to 1,103 s each on 16 vCPUs (AMD EPYC, Intel Xeon)."]}